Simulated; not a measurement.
{"material": "amorphous Si₆₉P₁₆B₁₅ oxide", "nominal_atomic_percent": {"B": 4.99, "O": 66.72, "P": 5.32, "Si": 22.96}, "how_its_cells_were_made": "The learned potential PET-MAD-S 1.6 cooled 6 melts of about 98 atoms (starting temperature 4000 to 4500 K) at 110 to 120 K/ps, with its pressure corrected to DFT's, to 45% of their starting temperature, and then to 300 K in a few ps. VASP, in r²SCAN+rVV10 without spin, then relaxed each glass's atoms and volume at 0 K. Springs kept the hot anions from pairing. So fast a quench leaves more disorder than a real glass has, and the composition may really crystallise or unmix.", "cell": "Number 4 of 6. One cell's values scatter about the glass's.", "atoms_in_the_cell": {"B": 4, "O": 65, "P": 6, "Si": 22}, "structure": {"method": "A learned potential's quench, last relaxed in r²SCAN+rVV10 by our DFT code.", "cubic_cell_side_angstrom": 11.022, "positions_angstrom": {"B": [[5.04, 8.65, 8.5], [3.65, 7.04, 1.86], [6.2, 1.65, 9.99], [3.85, 4.4, 0.31]], "O": [[8.97, 8.87, 3.88], [0.61, 0.54, 4.15], [8.82, 5.53, 5.22], [0.44, 7.2, 0.03], [10.97, 4.85, 9.7], [2.46, 10.67, 2.53], [7.42, 7.5, 5.54], [4.06, 9.69, 5.31], [7.2, 4.55, 0.63], [6.65, 2.63, 2.22], [9.71, 0.54, 10.85], [4.59, 5.17, 5.16], [0.56, 4.93, 1.47], [9.1, 2.74, 1.28], [10.58, 4.41, 3.98], [4.5, 8.0, 1.36], [5.59, 9.0, 7.29], [9.62, 2.76, 9.68], [2.53, 6.54, 9.35], [4.47, 5.13, 10.36], [8.93, 9.62, 6.32], [6.39, 8.1, 3.07], [5.36, 2.26, 10.86], [1.68, 3.18, 2.78], [4.25, 1.59, 2.18], [1.74, 9.17, 4.53], [8.32, 4.56, 3.04], [2.72, 6.58, 1.01], [4.57, 4.11, 1.45], [2.6, 3.86, 0.21], [6.1, 1.82, 8.61], [5.48, 3.09, 6.58], [1.07, 2.8, 5.34], [7.19, 0.86, 10.44], [8.24, 9.5, 9.95], [8.71, 0.34, 8.3], [10.19, 0.98, 6.25], [4.99, 7.35, 8.9], [6.76, 5.39, 6.65], [8.68, 2.93, 4.93], [3.68, 10.99, 0.25], [6.48, 9.24, 0.77], [7.39, 7.08, 10.63], [3.64, 1.99, 7.98], [2.41, 8.8, 10.65], [10.59, 7.09, 2.54], [3.73, 6.64, 3.15], [2.3, 9.11, 7.01], [0.53, 2.34, 0.56], [9.3, 5.86, 0.71], [2.21, 10.79, 9.05], [2.01, 5.14, 4.55], [3.11, 7.34, 5.55], [4.56, 9.67, 9.26], [8.44, 4.9, 9.37], [9.87, 3.98, 7.49], [5.31, 0.63, 6.6], [4.3, 5.17, 7.73], [1.72, 0.55, 6.51], [6.69, 9.96, 5.11], [0.05, 9.6, 2.53], [8.96, 8.63, 1.25], [10.99, 10.09, 7.84], [4.99, 10.15, 2.47], [8.8, 6.74, 7.48]], "P": [[5.0, 1.9, 7.5], [9.07, 4.21, 4.38], [5.67, 8.81, 2.03], [9.87, 4.2, 8.94], [2.81, 8.83, 5.59], [8.02, 6.29, 6.35]], "Si": [[3.82, 0.1, 1.84], [7.82, 8.54, 0.13], [10.76, 6.25, 1.14], [1.51, 10.47, 7.66], [7.86, 3.62, 1.78], [1.35, 3.57, 1.21], [9.86, 8.53, 2.58], [5.47, 10.11, 6.13], [8.01, 8.98, 5.16], [5.24, 2.64, 1.43], [4.06, 6.03, 9.08], [2.0, 7.25, 10.7], [8.07, 5.6, 10.75], [3.35, 5.99, 4.56], [3.21, 10.05, 10.07], [9.66, 10.77, 7.16], [8.5, 0.08, 9.87], [0.59, 1.29, 5.59], [1.18, 10.3, 3.4], [5.29, 4.72, 6.55], [10.02, 2.13, 0.08], [1.09, 3.87, 4.14]]}}, "density": {"method": "The volume that VASP's r²SCAN+rVV10 gave after the learned potential's quench.", "known_error": "It was 4% from the measured density (root mean square) in 45 oxide glasses and dense films.", "g_per_cm3": 2.34}, "thermal_conductivity": {"method": "Calculated by the harmonic theory of Allen and Feldman, in r²SCAN+rVV10 without spin, by our plane-wave PAW DFT code. That relaxed the cell's atoms again at its volume, to 0.003 eV/Å, and found its force constants by perturbation theory, at 500 eV and Γ. They were interpolated to 4×4×4 wavevectors, with the long-ranged forces of the Born charges. A mode's diffusivity sums its couplings to the others by the heat flux, and we gave that sum's delta function a Gaussian's standard deviation of 1.6 meV, which is four spacings of the lower half of the modes. The modes have Bose–Einstein statistics, and the structure is frozen at every temperature. Anharmonicity, the long free paths of sound waves, any electrons' heat and a film's interfaces are left out.", "known_error": "It usually reads low, and it failed its check on films. For about 55 bulk oxide glasses at room temperature, it gave a median 0.8 of the measured value, and 0.65 to 1.1 for eight in ten. About a quarter of those were measured as diffusivities, which we multiplied by our own heat capacities. For 19 oxide and nitride films the median was 0.8 too, but that range was 0.5 to 1.6, and it predicted the changes between one laboratory's films no better than assuming none. In–Zn and In–Ga–Zn oxides read 0.45 to 0.75, and no oxide of Hf or Zr could be checked. Other temperatures are nearly unchecked, and the cold values can be much lower still, as Si₃N₄'s was at 100 K.", "at_300_k_w_per_m_k": 0.864, "along_x_y_and_z_at_300_k_w_per_m_k": [0.885, 0.832, 0.875], "by_temperature_w_per_m_k": {"100 K": 0.443, "150 K": 0.606, "200 K": 0.72, "250 K": 0.802, "300 K": 0.864, "400 K": 0.95, "500 K": 1.01, "600 K": 1.04}}, "dielectric_response": {"method": "Perturbation theory in r²SCAN+rVV10 by our DFT code, on a shifted 2×2×2 mesh, with the ions' part from the harmonic modes at Γ. One soft mode can dominate that part in a cell.", "known_error": "These weren't themselves checked against measurements. In 356 oxide cells both constants were a median 2% above those of a method in VASP, whose static constant erred by about 25% against measured oxides. That one was 1.6 to 1.8 times too high for five of nine films with much La or Zr, and only 0.4 to 0.6 of the four highest measured constants, those of Nb₂O₅, SrTa₂O₆, LaLuO₃ and a bismuth borate.", "electronic_dielectric_constant": 2.24, "static_dielectric_constant": 4.44, "mean_born_charges_e": {"B": 2.28, "O": -1.59, "P": 3.47, "Si": 3.32}}, "run_times": ["r²SCAN+rVV10 relaxation, perturbation theory with a field and Allen–Feldman sums in our DFT code (97 atoms): 403 s on 16 vCPUs (AMD EPYC)."]}